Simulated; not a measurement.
{"formula": "Sr2AgGeSi2", "space_group": "Fmmm", "property": "relaxed structure and formation energy", "method": {"name": "r²SCAN", "program": "dft", "known_error": "On alloys and other crystals with few anions or none in our tests, it missed measured formation enthalpies by 0.05 eV per atom and volumes by 1.5% on average. Its competing phases and elements may have used any of our builds. Put on one zero, their energies agreed within 0.13 meV per atom in nine of ten, but about one magnetic run in fifty ended in another state."}, "notes": ["A learned potential took the relaxation's first steps, and DFT finished it. No distortion of lower symmetry was looked for, except any that an order of spins or orbitals brings, so the crystal may be unstable against one.", "The hull is built from a list of measured and predicted phases of these elements, in the same method. Most of those were relaxed by a learned potential and then loosely by DFT, which in a few left the potential's cell as it was.", "In our tests the cohesive energies of 22 transition metals missed by 0.4 eV per atom on average, and a compound carries its elements' errors in proportion.", "The states at the Fermi level are averaged over about 0.1 eV.", "A label such as Sr1 counts that element's sites, in the structure's order.", "The formation energy is relative to fcc Sr (ferromagnetic in r²SCAN, unlike the real metal; the moments lower that metal by about 8 meV per Sr atom), fcc Ag, diamond Ge and diamond Si.", "Our list of phases has no other structure of this formula, so none was compared."], "structure": {"cell": {"a": 8.536, "b": 9.283, "c": 14.747}, "sites": [["Sr", "8f", 0.25, 0.25, 0.25], ["Sr", "8h", 0, 0.2462, 0], ["Ag", "8i", 0, 0, 0.3377], ["Ge", "8i", 0, 0, 0.1623], ["Si", "16n", 0.246, 0, 0.0797]], "relaxed_in": "r²SCAN", "before_relaxation": {"source": "a calculated one from the Open Quantum Materials Database", "space_group": "Fmmm", "cell": {"a": 8.594, "b": 9.289, "c": 14.836}, "sites": [["Sr", "8f", 0.25, 0.25, 0.25], ["Sr", "8h", 0, 0.2461, 0], ["Ag", "8i", 0, 0, 0.3372], ["Ge", "8i", 0, 0, 0.1616], ["Si", "16n", 0.2467, 0, 0.0794]]}}, "values": {"formation_energy_eV_per_atom": -0.554, "energy_above_hull_meV_per_atom": 1, "cohesive_energy_eV_per_atom": 3.83, "band_gap_eV": 0.0, "states_at_fermi_level_per_eV_per_atom": 0.12, "unenhanced_sommerfeld_coefficient_mJ_per_K2_per_mol_of_atoms": 0.29, "density_g_per_cm3": 4.68, "volume_Å3_per_atom": 24.34, "magnetic_order": "none", "dimensions_of_bonding": 3, "is_polar": false, "nearest_neighbours_Å": {"Si–Si": 2.35, "Ge–Si": 2.43, "Ag–Si": 2.49, "Sr–Ge": 3.31, "Sr–Ag": 3.36}, "neighbours": {"Sr1": "4 Ag at 3.41 Å, 4 Ge at 3.41 Å and 4 Si at 3.42 Å", "Sr2": "2 Ge at 3.31 Å, 8 Si (4 at 3.32 and 4 at 3.41 Å) and 2 Ag at 3.36 Å", "Ag": "2 Si at 2.49 Å, 1 Ge at 2.59 Å and 6 Sr (2 at 3.36 and 4 at 3.41 Å)", "Ge": "2 Si at 2.43 Å, 1 Ag at 2.59 Å and 6 Sr (2 at 3.31 and 4 at 3.41 Å)", "Si": "1 Si at 2.35 Å, 1 Ge at 2.43 Å, 1 Ag at 2.49 Å and 6 Sr (2 at 3.32, 2 at 3.41 and 2 at 3.42 Å)"}, "lowest_mixture_of_other_formulas": [{"formula": "Sr2AgSi3", "space_group": "Fmmm", "share_of_atoms": 0.667, "formation_energy_eV_per_atom": -0.532, "structure_is_by_analogy": true}, {"formula": "Sr2AgGe3", "space_group": "Fmmm", "share_of_atoms": 0.333, "formation_energy_eV_per_atom": -0.6, "structure_is_from": "OQMD"}], "energy_above_that_mixture_meV_per_atom": 1}, "notes_on_the_results": {"notes": ["No moments survive from a start with parallel spins.", "Its electrons could fill whole bands, but these overlap the next by at least 0.90 eV."]}, "run_times": {"relaxation_and_ground_state": ["The learned potential PET-MAD, first guess at the structure, which DFT may not use (12 atoms): 13 s on 4 vCPUs (Intel Xeon).", "r²SCAN single point, 3 runs (12 atoms): from 13 s (128 k-points, light settings) to 19 s (128 k-points, spin-polarised, light settings) on 4 vCPUs (AMD EPYC), summing to 49 s.", "r²SCAN single point (12 atoms, 360 k-points): 11 s on 16 vCPUs (AMD EPYC).", "r²SCAN relaxation (12 atoms, 147 k-points, 6 steps): 17 s on 16 vCPUs (AMD EPYC).", "r²SCAN single point with band energies (12 atoms, 189 k-points, bands at 137 k-points): 16 s on 16 vCPUs (AMD EPYC).", "Together these used 16 vCPU-minutes."]}}